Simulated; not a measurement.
{"formula": "BaSrHfS4", "space_group": "I4mm", "property": "piezoelectric response", "method": {"name": "r²SCAN+rVV10, from the Berry phases and stresses of strained cells, the Born charges and the vibrations at Γ, at 0 K, with the response to a field in r²SCAN", "program": "dft", "known_error": "In our tests of r²SCAN on three crystals like wurtzite, d₃₃ was 2 to 20% from the measured one, and a soft crystal's coefficients, or those whose electrons' and atoms' parts largely cancel, can be much further off."}, "notes": ["The values leave out spin–orbit coupling."], "caution": "Some of these results are doubtful; see the notes after them.", "values": {"largest_longitudinal_e_C_per_m2": null, "largest_longitudinal_d_pC_per_N": null, "largest_shear_d_pC_per_N": null, "size_of_hydrostatic_d_pC_per_N": null, "largest_longitudinal_g_mV_m_per_N": null, "largest_thickness_coupling_k2_percent": null, "largest_shear_thickness_coupling_k2_percent": null, "largest_clamped_film_e31f_C_per_m2": null, "largest_harvesting_figure_GPa": null, "e_C_per_m2": null, "d_pC_per_N": null}, "structure": {"cell": {"a": 4.899, "c": 15.404}, "sites": [["Ba", "2a", 0, 0, 0], ["Sr", "2a", 0, 0, 0.2834], ["Hf", "2a", 0, 0, 0.6419], ["S", "2a", 0, 0, 0.475], ["S", "2a", 0, 0, 0.806], ["S", "4b", 0, 0.5, 0.1449]], "relaxed_in": "r²SCAN+rVV10", "starting_structure": "a calculated one from the Alexandria database"}, "ground_state": {"method": "r²SCAN+rVV10", "program": "dft", "energy_above_hull_meV_per_atom": 72, "magnetic_order": "none"}, "notes_on_the_results": {"notes": ["No reliable coefficients were found. The lowest vibration at Γ has a frequency of 11i cm⁻¹, which is within its error of zero, so the calculation can't tell whether the crystal would distort. That vibration's kinetic energy is 55% Sr and 42% S.", "The remaining notes are on the crystal's structure and ground state.", "At its size, the gap in r²SCAN+rVV10 is typically 20 to 40% too narrow, by our tests, and can be under half the real one."]}, "run_times": {"this_property": ["r²SCAN+rVV10 finite-difference Γ-point phonons with their ground state, 2 runs (7 atoms): 71 s (147 k-points) and 3.2 min (512 k-points) on 16 vCPUs (Intel Xeon).", "r²SCAN DFPT permittivity and Born charges with their ground state (7 atoms, 147 k-points, further k-points of its own for the field's response): 24 s on 16 vCPUs (AMD EPYC).", "Together these used 77 vCPU-minutes."]}}